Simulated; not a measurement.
{"formula": "BiOBr", "space_group": "P4/nmm", "property": "spin–orbit splittings at the band edges", "method": {"name": "r²SCAN with spin–orbit coupling", "program": "dft", "known_error": "In our tests on 11 semiconductors with no atom heavier than tellurium, r²SCAN's split-off energies were typically 5% under the measured ones (in Carrier and Wei, arXiv:cond-mat/0403409), while its gaps are usually too narrow, and its spin splittings have had only one test against measurement (Sakano et al., arXiv:1205.3005)."}, "notes": ["The bands, and so the gap, were made self-consistent with spin–orbit coupling, with no atom moved.", "The crystal has an inversion, which with time reversal keeps every level twofold, so no band's spins are split.", "Coordinates of k are in the reciprocal axes of the conventional cell.", "The remaining notes are on the crystal's structure and ground state.", "Without spin–orbit coupling, a wide gap in r²SCAN+rVV10 of an oxide of Bi is typically within about 10% of the measured edge of absorption.", "With spin–orbit coupling a gap in r²SCAN+rVV10 is usually too narrow, so it needn't be nearer the real one than the gap without."], "values": {"r²SCAN_gap_without_the_coupling_eV": 2.55, "r²SCAN_gap_with_the_coupling_eV": 2.21, "valence_top_at": "near k = (0.4, 0, 0.5)", "conduction_bottom_at": "Z", "valence_spin_splitting_meV": 0, "valence_spin_splitting_coefficient_α_eV_Å": 0, "conduction_spin_splitting_meV": 0, "conduction_spin_splitting_coefficient_α_eV_Å": 0}, "measured": ["The measured band gap is 2.92 eV, at an unstated temperature, taken here to be of the form with space group P4/nmm (quoted by Shi et al., Physical Review B, 2016).", "A measured gap includes the effects of vibrations and of spin–orbit coupling, which usually narrow it, and an optical one is lower again by the exciton's binding. Where the gap is indirect, a value that isn't said to be direct or indirect may be the lowest direct gap.", "Measured: band gap 2.8 eV (matlockite (PbFCl type), approximate).", "Measured: band gap 2.65 eV (powder, diffuse-reflectance absorption edge).", "Measured: band gap 2.7 eV (matlockite, approximate value)."], "structure": {"origin_choice": 2, "cell": {"a": 3.919, "c": 8.161}, "sites": [["Bi", "2c", 0.25, 0.25, 0.1525], ["O", "2a", 0.75, 0.25, 0], ["Br", "2c", 0.25, 0.25, 0.6576]], "relaxed_in": "r²SCAN+rVV10", "starting_structure": "a measured one from the Crystallography Open Database"}, "ground_state": {"method": "r²SCAN+rVV10", "program": "dft", "energy_above_hull_meV_per_atom": 0, "magnetic_order": "none"}, "notes_on_the_results": {"notes": ["Without the coupling, neither edge is a threefold level that lies clear of the other bands, so no split-off energy is given."]}, "run_times": {"this_property": ["r²SCAN single point, 2 runs (6 atoms): 3 s (64 k-points) and 5 s (294 k-points) on 4 vCPUs (AMD EPYC).", "r²SCAN single point with band energies, 2 runs (6 atoms, 64 k-points): 4 s (bands at 17 k-points) and 6 s (bands at 71 k-points) on 4 vCPUs (AMD EPYC).", "r²SCAN+SOC single point with band energies (6 atoms, 64 k-points, with a search for the band edges over many further k-points): 5 s on 16 vCPUs (AMD EPYC).", "Together these used 2.5 vCPU-minutes."]}}